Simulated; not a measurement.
{"formula": "Ca4Ni2Zn3", "space_group": "C2/m", "property": "Bader charges", "method": {"name": "r²SCAN, with Bader's analysis of the density", "program": "our DFT code", "known_error": "In our tests on over 100 crystals, our DFT code's and VASP's mean charges of an element differed by 0.01 e in the median, and by about 0.3 e at most, in perchlorates, where our DFT code's match a calculation with all the electrons."}, "notes": ["Sites are numbered by element in the order of the structure's list, and are given only where an element's atoms differ by 0.05 e or more.", "A Bader charge is not an oxidation state: in a salt it's usually smaller, and in an alloy it also counts how the atoms share the space.", "Our own script averages the atoms' charges, and gives any maximum of the density on a bond between two like atoms of a non-metal or metalloid to those atoms.", "Electrons between the atoms, as in an electride, count as an atom's unless the density has a maximum there."], "values": {"mean_charges_e": {"Ca": 1.22, "Ni": -1.15, "Zn": -0.86}, "charges_of_unlike_sites_e": {"Zn1": -0.39, "Zn2": -1.09}, "mean_basin_volumes_Å3": {"Ca": 17.4, "Ni": 24.3, "Zn": 27.9}}, "structure": {"cell": {"a": 15.442, "b": 3.921, "c": 7.085, "beta": 109.49}, "sites": [["Ca", "4i", 0.2306, 0, 0.1894], ["Ca", "4i", 0.4253, 0, 0.628], ["Ni", "4i", 0.4127, 0, 0.0481], ["Zn", "2a", 0, 0, 0], ["Zn", "4i", 0.0978, 0, 0.7523]], "relaxed_in": "r²SCAN", "starting_structure": "a calculated one from the Alexandria database"}, "ground_state": {"method": "r²SCAN", "program": "our DFT code", "energy_above_hull_meV_per_atom": 13, "magnetic_order": "none"}, "run_times": {"this_property": ["Our DFT code, r²SCAN single point with Bader charges (9 atoms, 450 k-points): 25 s on 16 vCPUs (AMD EPYC)."]}}